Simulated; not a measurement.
{"formula": "Ag3NbS4", "space_group": "P-43m", "property": "point defect", "of": {"defect": "P on S's site"}, "method": {"name": "HSE06 supercell at one k-point, with the atoms held where r²SCAN+rVV10 left them after a search in PBEsol, and corrected for its size", "program": "VASP 6.6.1, with our DFT code for the band gap and the permittivities, and pydefect 0.10.1 for the correction"}, "notes": ["Charges from +1 to −1 were calculated, in a supercell of 48 atoms whose images lie 10.4 Å apart. There, at one mean-value k-point, away from Γ, VASP relaxed nine defect structures with PBEsol, and then, with r²SCAN+rVV10, the best at each charge that the defect held. A relaxation stops, often at its first step in the second functional, once it is predicted to gain under 4 meV more in the first or 8 meV in the second, and that gain is counted. One that runs out of steps may have up to 50 meV left. The size correction (after Kumagai and Oba) uses a static permittivity of 5.2.", "Each charge's spin was chosen at a k-point that splits degenerate levels, and in PBEsol unless another came close there, so a higher one may be the true one. Only the nearest neighbours are listed, so longer bonds may be left out.", "The remaining notes are on the crystal's structure and ground state.", "r²SCAN+rVV10 puts Cu's and Ag's filled d levels too high, so such a compound's gap is typically 0.6 to 1.1 eV too narrow, and can close."], "caution": "Some of these results are doubtful; see the notes after them.", "structure": {"cell": {"a": 5.988}, "sites": [["Ag", "3c", 0, 0.5, 0.5], ["Nb", "1b", 0.5, 0.5, 0.5], ["S", "4e", 0.2741, 0.2741, 0.2741]], "relaxed_in": "r²SCAN+rVV10", "starting_structure": "a calculated one, made by putting other elements into a structure from the Materials Project or the Crystallography Open Database and relaxing it with the learned potential PET-OMat"}, "values": {"host_band_gap_eV": 2.56, "stable_charges": [0, -1], "further_charges_may_be_stable": true, "transition_levels": [{"charges": "0/-1", "above_valence_band_eV": 0.93, "below_conduction_band_eV": 1.63}]}, "ground_state": {"method": "r²SCAN+rVV10", "program": "our DFT code", "energy_above_hull_meV_per_atom": 41, "magnetic_order": "none"}, "notes_on_the_results": {"notes": ["VASP then ran HSE06 on three of the defect's structures and on the perfect cell, with the atoms held. Those are the states that were stable in r²SCAN or might become so, and the hybrid hasn't tested any other charge. The valence-band top is the perfect cell's highest level, moved by r²SCAN's step from its k-point to the true top, and the gap of 2.6 eV is HSE06's by our DFT code.", "A charge of +1 isn't counted, since its last carriers may belong to the host, and stay near the defect only in so small a cell. But it may be a real state of the defect.", "As the Fermi level rises through the gap, the defect's charge seems to go from +1 to 0, then −1. (+1/0) isn't settled, and came out 0.06 eV above the valence-band top and 2.49 eV below the conduction-band bottom. (0/−1) lies 0.93 eV above the valence-band top and 1.63 eV below the conduction-band bottom.", "Counting from the valence-band top, the study from r²SCAN+rVV10's energies, in the same gap, has (0/−1) at 1.01 eV.", "At a charge of −1, it has 1 Nb at 2.40 Å and 3 Ag at 2.45 Å, where S had 1 Nb at 2.34 Å and 3 Ag at 2.52 Å. At a charge of 0, with one unpaired electron and 49% of the atoms' spin on one P, one S and one Ag, it has 1 Nb at 2.41 Å and 3 Ag at 2.43 to 2.48 Å, where S had 1 Nb at 2.34 Å and 3 Ag at 2.52 Å. At a charge of +1, with two unpaired electrons, it has 1 Nb at 2.42 Å and 3 Ag at 2.46 Å, where S had 1 Nb at 2.34 Å and 3 Ag at 2.52 Å.", "HSE06 often makes so wide a gap too narrow, by a few tenths of an eV or, in the widest, by over 2 eV, so levels may lie further from one edge or both than is given, and one just inside the true gap may be missed."], "on_the_method": {"known_error": "Only two deep acceptors' levels were checked, which were 0.06 and 0.13 eV deeper than measured."}}, "run_times": {"this_property": ["Our DFT code, r²SCAN single point, 2 runs (8 atoms): 8 s (54 k-points) and 12 s (256 k-points) on 4 vCPUs (AMD EPYC).", "Our DFT code, r²SCAN single point with band energies, 2 runs (8 atoms, 54 k-points): 11 s (bands at 19 k-points) and 13 s (bands at 13 k-points) on 4 vCPUs (AMD EPYC).", "Our DFT code, HSE06 single point with band energies (8 atoms, 54 k-points, bands at 2 k-points): 43 s on 16 vCPUs (AMD EPYC).", "Our DFT code, r²SCAN single point with band energies (8 atoms, 5×5×5 k-mesh, bands at 4 k-points): 6 s on 4 vCPUs (Intel Xeon).", "Our DFT code, r²SCAN DFPT Γ-point phonons, permittivity and Born charges with their ground state (8 atoms, 5×5×5 k-mesh, further k-points of its own for the field's response): 26 s on 16 vCPUs (AMD EPYC).", "pydefect, finite-size charge corrections, 16 runs: 2 to 3 s each on 4 vCPUs (AMD EPYC), summing to 44 s.", "Its runs, timed or not, include those on the perfect crystal, and the semilocal search for the defect's structures."]}}